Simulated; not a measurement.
{"formula": "Sr8Pd2Ga", "space_group": "Cm", "property": "plasma frequency and Fermi velocity", "method": {"name": "r²SCAN", "program": "The DFT code and BoltzTraP2 26.3.1", "known_error": "In our tests on 28 metals, its plasma frequencies missed the measured ones by 13% in the median and were mostly too high, most of all in the magnets Fe and FeSn, at 1.7 and 2.6 times the measured."}, "notes": ["BoltzTraP2 interpolated the bands from 2952 irreducible k-points. The sums over the Fermi surface are at 300 K, without spin–orbit coupling. The plasma frequency is Drude's, unscreened. All electrons are taken to have one mean free path λ, which isn't calculated. Correlations that make electrons heavier are left out.", "These are the figures of the magnetic order that is given, and can change much with that order.", "The remaining notes are on the crystal's structure and ground state.", "r²SCAN can give a metal moments that are too large, or that the real one lacks, and can choose the wrong order."], "structure": {"cell": {"a": 9.381, "b": 13.942, "c": 7.014, "beta": 107.1}, "sites": [["Sr", "2a", 0, 0, 0], ["Sr", "2a", 0.2768, 0, 0.6016], ["Sr", "4b", 0.1266, 0.2893, 0.7725], ["Sr", "4b", 0.3426, 0.3666, 0.3831], ["Sr", "4b", 0.4243, 0.1401, 0.1731], ["Pd", "4b", 0.1462, 0.1865, 0.3301], ["Ga", "2a", 0.6383, 0, 0.9992]], "relaxed_in": "r²SCAN", "starting_structure": "a calculated one from the Alexandria database"}, "values": {"plasma_frequency_eV": 1.3, "rms_fermi_velocity_1e5_m_per_s": 2.29, "resistivity_times_mean_free_path_1e-16_ohm_m2": 74.1, "lowest_plasma_frequency_eV": 1.27, "highest_plasma_frequency_eV": 1.34, "resistivity_times_mean_free_path_along_best_axis_1e-16_ohm_m2": 70.1, "resistivity_times_mean_free_path_along_worst_axis_1e-16_ohm_m2": 77.5, "spin_polarisation_of_current_percent": -46}, "ground_state": {"method": "r²SCAN", "program": "dft", "energy_above_hull_meV_per_atom": 102, "magnetic_order": "ferromagnetic"}, "notes_on_the_results": {"notes": ["The plasma frequency is 1.34 eV at 14° from [10−1], 1.28 along b and 1.27 at 3° from [101], with a root mean square of 1.30.", "The resistivity times λ is 70.1 × 10⁻¹⁶ Ω m² at 7° from c, 75.0 at 7° from the normal to the bc plane and 77.5 along b, with a harmonic mean of 74.1.", "The mean plasma frequency is 0.68 eV for the majority spin and 1.11 eV for the minority spin, which add in squares. In these sums the two spins have 0.17 and 0.32 states per eV and atom, with root-mean-square velocities of 2.04 and 2.41 × 10⁵ m/s. With one relaxation time, the current's spin polarisation is 46%, in favour of the minority spin."]}, "run_times": {"this_property": ["r²SCAN single point with band energies, 13 runs (11 atoms, 216 k-points, spin-polarised): from 2.6 min to 6.0 min (both of those: bands at 320 k-points) on 16 vCPUs, summing to 51 min.", "BoltzTraP2, band interpolation and Boltzmann transport, 5 runs (11 atoms): from 2 s (14 bands, 138 irreducible k-points) to 57 s (15 bands, 2,952 irreducible k-points) on 4 vCPUs (AMD EPYC), summing to 75 s.", "Together these used 14 vCPU-hours."]}}